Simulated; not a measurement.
{"material": "amorphous SiO₂/largely crystalline HfO₂ with an oxide layer of 50% Cs and 50% Gd", "family": "dipole layers between amorphous silica and largely crystalline hafnia", "design": {"dopant": "Gd", "codopant": "Cs", "share": 50}, "added_cations_1e14_per_cm2": {"Cs": 3.63, "Gd": 3.63}, "method": "Learned potentials made this structure. NEP89 quenched the two films, and PET-MAD relaxed them, and then, with every mass set to 25 u, melted the middle of the stack at 5000 K, held it at 3200 K for 4.5 ps, cooled it to 1400 K in 9 ps and then to 100 K, and relaxed it. r²SCAN in VASP at 420 eV (PAW, Γ point, dipole correction) then relaxed it for up to 12 steps, towards 0.12 eV/Å. Atoms tagged 0 stayed where the potentials put them, and those tagged 2 moved as one body. A threshold shift is the vacuum step of a blank, which is the same stack with a layer of HfO₂, less this stack's. The learned potential is poor for open 4f shells, so it melted Y in place of Gd, and only the DFT relaxation tells the two apart. There Gd is trivalent, with its 4f electrons held in the core, so their levels are left out of the gap. Our DFT code has no PAW file of Eu, Gd or Yb with 4f in the core, so VASP calculated these cells. The undoped ones are our DFT code's.", "check_against_measurements": "This method missed its check: for six elements, differences between mean shifts were 0.32 V off, where 0.25 was allowed and predicting no change gives 0.44. That supports a large change's direction, and not its size. The other quantities are unchecked. No measured shift was compared for Cs. Measured with Gd alone, in other stacks: about −0.35 V from a cap of unknown dose, though +0.11 V without the gate's silicon overlayer (Caraveo-Frescas et al., Applied Physics Letters, 2012).", "limits": "There is no silicon channel, gate metal or fixed charge, and the layer was put at the interface by hand. The potentials have no explicit long-range electrostatics. PET-MAD's energies favour large dipoles more than r²SCAN's do, so it probably exaggerates differences between layers. The slab's free faces can set its gap. The melt's height is fixed by an assumed volume for each oxide, which the added thickness mostly repeats.", "note": "This is one small glass. Its step scatters from glass to glass by 0.6 to 1.2 V, depending on the layer, so only the mean of many is a prediction. A state's shares are of its weight inside VASP's PAW spheres, and another division would give other shares.", "zero_of_the_shifts": "The blank only adds HfO₂ to HfO₂, which should shift nothing, yet its vacuum step lies 0.26 ± 0.05 V from that of the stack with no layer, for an unknown cause. So the zero of these shifts is unsure by about that much, and those from the blank were mostly more negative than the measured ones.", "threshold_shift_of_all_cells_V": {"mean": -1.103, "standard_error": 0.09, "cells": 126, "mean_from_the_stack_with_no_layer": -0.842}, "r2SCAN": {"vacuum_step_hafnia_less_silica_eV": 0.559, "slab_gap_eV": 3.686, "highest_filled_state_shares": {"O": 0.9, "Si": 0.0, "Hf": 0.08, "Gd": 0.01, "Cs": 0.0}, "lowest_empty_state_shares": {"O": 0.54, "Si": 0.32, "Hf": 0.03, "Gd": 0.08, "Cs": 0.03}, "threshold_shift_V": -1.955, "largest_force_left_eV_per_angstrom": 0.104, "dopants": {"Cs": {"effective_coordination_number": 5.97, "oxygen_bond_angstrom": 3.115, "share_of_its_oxygens_on_Si": 0.62, "share_of_its_oxygens_on_Hf": 0.38}, "Gd": {"effective_coordination_number": 4.94, "oxygen_bond_angstrom": 2.243, "share_of_its_oxygens_on_Si": 0.39, "share_of_its_oxygens_on_Hf": 0.61}}, "Si_O_Si_bridges": 44, "oxygens_on_one_Si": 8, "O_O_bonds": 0}, "structure_from_the_learned_potentials": {"cell_angstrom": [10.5, 10.5, 30.0], "elements": "O O Si O Si O O O O O Si Si O O O O O O O Si O O Si O O O O O Si O O O O Si O Si O Si O O Si O O O Si O O O Si O Si Si Si Si Si O O O O O O O O O Si Si Si Si O Si O Si O O O Hf O O O O O O O Hf Hf O O O O O Hf Hf O O O O O O Hf Hf O O Hf O Hf O O Hf Hf O Hf Hf O O Hf O Hf O O Hf O O O O O O Hf O Hf O O Hf O O O Hf O Hf Hf O O Hf Hf O Gd Gd O O Cs Cs O Cs Gd O O O O O Gd Cs", "tags": "1110110010000111110001001100101010111010100110110100000000110000011111112122121211122221112122111121111112211221122212222121222211221112112221121111111111111111", "positions_angstrom": [[4.235, 3.024, 11.116], [10.423, 4.741, 9.934], [2.129, 0.568, 9.696], [2.556, 7.418, 8.921], [1.348, 2.18, 12.239], [8.783, 1.992, 11.046], [2.048, 0.667, 8.094], [3.734, 3.728, 6.16], [1.56, 9.584, 10.065], [0.396, 8.59, 7.876], [4.088, 7.032, 8.571], [5.14, 9.681, 7.042], [4.251, 5.845, 7.483], [8.176, 1.662, 13.657], [0.764, 1.19, 16.729], [8.167, 4.109, 12.566], [0.31, 7.356, 10.252], [0.321, 5.895, 12.497], [7.866, 5.01, 7.772], [4.957, 4.532, 6.845], [5.914, 10.472, 8.243], [8.247, 0.011, 9.496], [1.022, 4.642, 8.734], [4.654, 8.32, 7.781], [4.847, 0.308, 12.06], [5.904, 9.432, 15.939], [7.579, 8.41, 8.072], [7.849, 2.363, 8.511], [8.783, 2.583, 12.56], [9.134, 9.117, 6.0], [10.398, 2.738, 12.851], [1.551, 3.405, 7.822], [7.122, 4.276, 10.145], [1.189, 8.236, 9.225], [6.841, 9.575, 13.157], [10.257, 6.016, 11.008], [6.278, 5.904, 12.055], [7.139, 3.821, 8.591], [3.718, 5.592, 11.845], [9.204, 5.132, 5.628], [3.121, 4.243, 11.128], [6.347, 9.361, 5.966], [3.873, 10.435, 6.369], [2.429, 4.708, 9.719], [5.764, 9.42, 12.02], [7.524, 7.031, 5.885], [4.761, 8.073, 12.169], [3.703, 0.804, 9.895], [2.306, 0.413, 6.51], [6.376, 9.1, 10.497], [7.704, 5.474, 6.223], [7.001, 9.549, 9.066], [0.225, 5.644, 6.016], [2.143, 3.384, 6.28], [7.676, 8.526, 6.447], [5.615, 3.677, 8.062], [6.231, 4.824, 5.816], [2.024, 1.841, 5.777], [4.971, 6.694, 9.868], [6.273, 1.604, 10.414], [0.423, 7.21, 5.56], [0.58, 5.734, 7.61], [1.295, 9.807, 5.845], [1.266, 4.502, 5.452], [0.193, 8.676, 6.285], [4.938, 6.607, 11.485], [7.548, 5.123, 11.443], [7.79, 1.515, 9.885], [8.643, 6.25, 11.086], [4.75, 1.476, 10.917], [5.044, 1.868, 14.948], [1.492, 10.336, 17.273], [9.061, 6.95, 22.714], [3.914, 8.283, 20.741], [7.311, 9.703, 24.487], [5.564, 8.414, 24.108], [5.453, 8.249, 18.738], [2.065, 4.43, 22.524], [3.733, 5.592, 20.85], [3.815, 2.02, 24.546], [10.23, 3.601, 16.346], [7.164, 0.6, 20.815], [7.509, 8.616, 20.338], [9.067, 3.171, 24.112], [0.312, 0.586, 23.013], [5.569, 4.422, 22.527], [0.317, 2.02, 24.541], [5.706, 2.743, 19.199], [0.507, 9.099, 17.072], [3.172, 2.722, 17.468], [9.062, 8.415, 24.106], [7.19, 1.396, 18.941], [3.808, 9.704, 24.482], [7.312, 7.262, 24.534], [7.849, 1.656, 16.931], [5.351, 5.466, 18.804], [2.277, 5.524, 18.65], [5.383, 0.262, 18.624], [7.313, 5.831, 23.008], [9.723, 2.176, 17.634], [3.519, 3.094, 20.409], [0.751, 3.386, 18.922], [5.659, 9.406, 20.414], [3.791, 0.378, 20.803], [2.101, 9.488, 20.391], [3.81, 7.264, 24.534], [3.813, 4.46, 24.479], [1.972, 4.392, 20.35], [4.488, 9.062, 17.137], [0.308, 9.705, 24.478], [3.811, 5.833, 23.008], [9.252, 9.656, 20.413], [0.268, 8.417, 20.01], [7.317, 2.018, 24.548], [3.813, 0.586, 23.02], [0.314, 4.461, 24.475], [3.964, 6.897, 19.11], [5.567, 9.673, 22.529], [2.064, 6.953, 22.71], [5.567, 3.168, 24.114], [2.066, 1.7, 22.725], [0.418, 0.292, 20.983], [5.562, 6.946, 22.717], [2.544, 8.342, 18.675], [2.06, 9.676, 22.524], [9.065, 4.425, 22.524], [2.066, 3.172, 24.11], [5.566, 1.697, 22.732], [3.83, 1.655, 19.084], [1.999, 1.19, 13.278], [9.064, 1.701, 22.728], [7.314, 0.583, 23.021], [0.328, 5.42, 20.914], [7.253, 5.277, 20.829], [4.039, 7.202, 16.876], [2.062, 8.416, 24.103], [9.396, 5.96, 18.644], [5.427, 4.364, 20.371], [0.312, 5.835, 23.002], [7.317, 4.459, 24.482], [9.057, 9.676, 22.527], [9.05, 4.78, 20.088], [1.636, 4.16, 17.129], [0.313, 7.265, 24.53], [6.715, 0.665, 14.93], [0.454, 4.633, 14.363], [2.14, 0.332, 18.75], [2.031, 3.668, 12.175], [2.545, 7.789, 14.314], [5.849, 4.413, 16.209], [1.3, 1.582, 10.69], [7.902, 7.876, 17.22], [0.695, 7.196, 18.104], [2.884, 10.199, 16.361], [9.055, 0.391, 18.823], [0.976, 5.9, 16.188], [2.195, 3.765, 15.167], [8.513, 3.034, 19.19], [3.01, 1.728, 15.226], [9.607, 9.504, 12.248]]}, "structure_after_r2SCAN": {"cell_angstrom": [10.5, 10.5, 30.0], "elements": "O O Si O Si O O O O O Si Si O O O O O O O Si O O Si O O O O O Si O O O O Si O Si O Si O O Si O O O Si O O O Si O Si Si Si Si Si O O O O O O O O O Si Si Si Si O Si O Si O O O Hf O O O O O O O Hf Hf O O O O O Hf Hf O O O O O O Hf Hf O O Hf O Hf O O Hf Hf O Hf Hf O O Hf O Hf O O Hf O O O O O O Hf O Hf O O Hf O O O Hf O Hf Hf O O Hf Hf O Gd Gd O O Cs Cs O Cs Gd O O O O O Gd Cs", "tags": "1110110010000111110001001100101010111010100110110100000000110000011111112122121211122221112122111121111112211221122212222121222211221112112221121111111111111111", "positions_angstrom": [[4.202, 2.996, 11.151], [10.392, 4.74, 9.899], [2.09, 0.564, 9.691], [2.556, 7.418, 8.921], [1.247, 2.132, 12.102], [8.75, 2.041, 10.967], [2.048, 0.667, 8.094], [3.734, 3.728, 6.16], [1.544, 9.578, 10.066], [0.396, 8.59, 7.876], [4.088, 7.032, 8.571], [5.14, 9.681, 7.042], [4.251, 5.845, 7.483], [7.946, 1.647, 13.504], [0.372, 0.993, 16.454], [8.224, 4.136, 12.537], [0.268, 7.362, 10.199], [0.269, 5.924, 12.414], [7.866, 5.01, 7.772], [4.957, 4.532, 6.845], [5.914, 10.472, 8.243], [8.238, 0.006, 9.493], [1.022, 4.642, 8.734], [4.654, 8.32, 7.781], [4.918, 0.267, 12.096], [5.436, 9.328, 15.592], [7.579, 8.41, 8.072], [7.849, 2.363, 8.511], [8.7, 2.545, 12.495], [9.134, 9.117, 6.0], [10.311, 2.573, 12.798], [1.551, 3.405, 7.822], [7.095, 4.268, 10.142], [1.189, 8.236, 9.225], [6.906, 9.411, 13.094], [10.199, 6.035, 10.94], [6.246, 5.862, 12.059], [7.139, 3.821, 8.591], [3.682, 5.548, 11.846], [9.204, 5.132, 5.628], [3.074, 4.207, 11.127], [6.347, 9.361, 5.966], [3.873, 10.435, 6.369], [2.422, 4.713, 9.706], [5.781, 9.341, 12.0], [7.524, 7.031, 5.885], [4.732, 8.034, 12.141], [3.654, 0.765, 9.981], [2.306, 0.413, 6.51], [6.337, 9.062, 10.454], [7.704, 5.474, 6.223], [7.001, 9.549, 9.066], [0.225, 5.644, 6.016], [2.143, 3.384, 6.28], [7.676, 8.526, 6.447], [5.615, 3.677, 8.062], [6.231, 4.824, 5.816], [2.024, 1.841, 5.777], [4.955, 6.65, 9.865], [6.23, 1.591, 10.389], [0.423, 7.21, 5.56], [0.58, 5.734, 7.61], [1.295, 9.807, 5.845], [1.266, 4.502, 5.452], [0.193, 8.676, 6.285], [4.903, 6.562, 11.483], [7.53, 5.128, 11.426], [7.747, 1.5, 9.864], [8.585, 6.269, 11.015], [4.731, 1.445, 10.968], [4.824, 1.873, 14.743], [1.112, 10.138, 16.969], [8.671, 6.76, 22.377], [3.552, 8.103, 20.418], [6.922, 9.513, 24.15], [5.174, 8.224, 23.771], [5.082, 8.06, 18.425], [1.676, 4.24, 22.187], [3.345, 5.419, 20.535], [3.425, 1.83, 24.209], [9.902, 3.424, 16.14], [6.807, 0.386, 20.499], [7.141, 8.424, 19.989], [8.678, 2.981, 23.775], [-0.077, 0.396, 22.676], [5.179, 4.232, 22.19], [-0.073, 1.83, 24.204], [5.344, 2.526, 18.99], [0.135, 8.888, 16.744], [2.828, 2.512, 17.225], [8.672, 8.225, 23.769], [6.836, 1.232, 18.659], [3.419, 9.514, 24.145], [6.923, 7.072, 24.197], [7.503, 1.535, 16.692], [4.93, 5.254, 18.48], [1.922, 5.315, 18.364], [5.021, 0.077, 18.312], [6.923, 5.641, 22.671], [9.404, 2.005, 17.43], [3.15, 2.924, 20.114], [0.421, 3.152, 18.657], [5.3, 9.208, 20.097], [3.408, 0.19, 20.491], [1.712, 9.298, 20.084], [3.42, 7.074, 24.197], [3.423, 4.27, 24.143], [1.607, 4.207, 20.077], [4.106, 8.909, 16.865], [-0.081, 9.516, 24.141], [3.422, 5.643, 22.671], [8.865, 9.489, 20.108], [-0.125, 8.251, 19.735], [6.927, 1.828, 24.212], [3.424, 0.396, 22.683], [-0.075, 4.271, 24.138], [3.589, 6.716, 18.808], [5.177, 9.483, 22.192], [1.674, 6.763, 22.373], [5.178, 2.978, 23.777], [1.676, 1.51, 22.389], [0.037, 0.119, 20.646], [5.173, 6.757, 22.38], [2.148, 8.128, 18.396], [1.671, 9.486, 22.187], [8.676, 4.235, 22.187], [1.676, 2.982, 23.773], [5.176, 1.507, 22.396], [3.491, 1.461, 18.842], [1.931, 1.03, 12.994], [8.674, 1.511, 22.391], [6.925, 0.393, 22.684], [-0.05, 5.245, 20.571], [6.847, 5.092, 20.507], [3.676, 7.054, 16.571], [1.672, 8.226, 23.766], [8.938, 5.711, 18.332], [5.029, 4.187, 20.065], [-0.078, 5.645, 22.665], [6.928, 4.269, 24.145], [8.667, 9.486, 22.19], [8.645, 4.586, 19.831], [1.31, 3.942, 16.903], [-0.076, 7.075, 24.193], [6.476, 0.61, 14.807], [0.111, 4.564, 14.224], [1.786, 0.119, 18.438], [1.913, 3.624, 12.079], [2.328, 7.608, 14.055], [5.405, 4.491, 15.803], [1.18, 1.634, 10.521], [7.507, 7.714, 16.914], [0.276, 6.976, 17.869], [2.503, 10.002, 16.053], [8.682, 0.202, 18.504], [0.661, 5.724, 15.968], [1.87, 3.586, 14.958], [8.168, 2.817, 18.972], [2.79, 1.571, 15.032], [9.657, 9.496, 12.483]]}, "run_times": ["melt and quench of 2 cells with the learned potential PET-MAD, 64 runs (160 atoms): 2,176 to 5,678 s each on 4 vCPUs (AMD EPYC, Intel Xeon).", "r²SCAN relaxation in VASP, 126 runs (160 atoms): 1,190 to 7,216 s each on 16 vCPUs (AMD EPYC, Intel Xeon).", "HSE06 single point in VASP, 4 runs (160 atoms): 1,273 to 1,780 s each on 16 vCPUs (AMD EPYC, Intel Xeon)."]}